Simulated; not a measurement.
{"formula": "Sr2CaMgSe4", "space_group": "P2/m", "property": "Bader charges", "method": {"name": "r²SCAN+rVV10, with Bader's analysis of the density", "program": "our DFT code", "known_error": "In our tests on over 100 crystals, our DFT code's and VASP's mean charges of an element differed by 0.01 e in the median, and by about 0.3 e at most, in perchlorates, where our DFT code's match a calculation with all the electrons."}, "notes": ["A Bader charge is not an oxidation state: in a salt it's usually smaller, and in an alloy it also counts how the atoms share the space.", "Our own script averages the atoms' charges, and gives any maximum of the density on a bond between two like atoms of a non-metal or metalloid to those atoms.", "The remaining notes are on the crystal's structure and ground state.", "The gap in r²SCAN+rVV10 is typically 20 to 30% too narrow, by our tests."], "values": {"mean_charges_e": {"Sr": 1.49, "Ca": 1.49, "Mg": 1.69, "Se": -1.54}, "mean_basin_volumes_Å3": {"Sr": 18.9, "Ca": 13.6, "Mg": 6.8, "Se": 38.7}}, "structure": {"cell": {"a": 7.32, "b": 4.219, "c": 7.316, "beta": 109.53}, "sites": [["Sr", "1a", 0, 0, 0], ["Sr", "1f", 0, 0.5, 0.5], ["Ca", "1e", 0.5, 0.5, 0], ["Mg", "1g", 0.5, 0, 0.5], ["Se", "2m", 0.2692, 0, 0.7489], ["Se", "2n", 0.2759, 0.5, 0.2671]], "relaxed_in": "r²SCAN+rVV10", "starting_structure": "a calculated one from the Alexandria database"}, "ground_state": {"method": "r²SCAN+rVV10", "program": "our DFT code", "energy_above_hull_meV_per_atom": 49, "magnetic_order": "none"}, "run_times": {"this_property": ["Our DFT code, r²SCAN+rVV10 single point with Bader charges (8 atoms, 200 k-points): 24 s on 4 vCPUs (AMD EPYC)."]}}